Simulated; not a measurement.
{"formula": "LaCuZr2N4", "space_group": "Cmcm", "property": "surface energy and band edges", "of": {"face": "(0 0 1)", "termination": "half a plane of LaCuN, with N at 1.61 Å beneath it as cut"}, "method": {"name": "r²SCAN on a slab, with HSE06 for the band edges that are marked so", "program": "dft", "known_error": "In our tests on ten faces, ionisation energies were on average 0.4 eV off in HSE06 and 0.8 in r²SCAN, and up to 1.1 and 1.7 too low (MgO), and seven faces' affinities 0.3 and 0.4 eV off on average, and up to 0.9 and 1.2; the surface energy is untested."}, "notes": ["The band edges are the crystal's own, and leave out the face's states in the gap.", "The cut leaves half of one plane on each side, and a face that ends in a whole plane can have very different values.", "The slab is bare and stoichiometric. A learned potential (PET-OMat) chose its cut and starting positions, from which r²SCAN relaxed it, with its middle held. A reconstruction may have been missed."], "caution": "The crystal's structure or ground state is in some doubt; see the notes after the results.", "values": {"surface_energy_J_per_m2": 1.48, "ionisation_energy_eV": 3.07, "electron_affinity_eV": 2.74, "ionisation_energy_hse06_eV": 3.51, "electron_affinity_hse06_eV": 2.63, "gap_at_face_eV": 0.17, "filled_surface_states_above_valence_top_eV": 0.15, "tensile_surface_stress_averaged_over_directions_N_per_m": 0.3, "outer_atoms_move_out_from_slab_middle_A": {"Cu": 0.01, "N": -0.03, "La": -0.31}}, "structure": {"cell": {"a": 3.328, "b": 11.035, "c": 11.243}, "sites": [["La", "4c", 0, 0.1023, 0.25], ["Cu", "4c", 0, 0.838, 0.25], ["Zr", "8f", 0, 0.3655, 0.0555], ["N", "4a", 0, 0, 0], ["N", "4c", 0, 0.4424, 0.25], ["N", "8f", 0, 0.264, 0.6066]], "relaxed_in": "r²SCAN", "starting_structure": "a calculated one from the Alexandria database", "slab": {"atoms": 64, "thickness_A": 22.5, "surface_cell": {"a": 3.33, "b": 11.04, "gamma": 90.0}}}, "ground_state": {"method": "r²SCAN", "program": "dft", "energy_above_hull_meV_per_atom": 0, "magnetic_order": "none"}, "notes_on_the_results": {"notes": ["The cut breaks 16.3 La–N (2.75 to 3.03 Å), 5.4 Cu–N (1.97 Å) and 5.4 Zr–N (2.35 Å) bonds per nm², besides 27.2 La–Zr (3.64 to 3.83 Å), 10.9 Cu–Zr (2.76 Å) and 10.9 La–Cu (3.09 Å) contacts, for the two new faces together.", "The remaining notes are on the crystal's structure and ground state.", "In r²SCAN, a gap as narrow as this crystal's is often half the real one, or less."]}, "run_times": {"this_property": ["The learned potential PET-OMat, first guess at the structure, which DFT may not use (16 atoms): 9 s on 4 vCPUs (AMD EPYC).", "The learned potential PET-OMat, screening and relaxations of candidate slabs, 3 runs (at most 128 atoms): from 51 s (1 face) to 8.0 min (13 faces) on 16 vCPUs (AMD EPYC), summing to 10 min.", "r²SCAN relaxation in a fixed cell, 6 runs (cell with vacuum): from 16 s (32 atoms, 14 k-points, 6 steps) to 4.5 min (176 atoms, 4 k-points, 7 steps) on 16 vCPUs, summing to 10 min.", "r²SCAN single point, 13 runs: from 9 s (32 atoms, 81 k-points) to 2.6 min (128 atoms, 12 k-points, cell with vacuum) on 16 vCPUs, summing to 14 min.", "r²SCAN single point, 3 runs: from 26 s (16 atoms, 135 k-points) to 49 s (32 atoms, 10 k-points, cell with vacuum) on 4 vCPUs (Intel Xeon), summing to 1.8 min.", "r²SCAN single point with band energies, 3 runs (cell with vacuum): from 85 s (64 atoms, 27 k-points, bands at 23 k-points) to 9.7 min (176 atoms, 9 k-points, bands at 12 k-points) on 16 vCPUs, summing to 13 min.", "r²SCAN single point with band energies (16 atoms, 96 k-points, bands at 1 k-point): 21 s on 4 vCPUs (Intel Xeon).", "HSE06 single point with band energies (16 atoms, 96 k-points, bands at 3 k-points): 44 s on 16 vCPUs (AMD EPYC).", "HSE06 single point (16 atoms, 96 k-points): 1.9 min on 16 vCPUs (AMD EPYC).", "HSE06 single point, 3 runs (cell with vacuum): from 89 s (32 atoms, 10 k-points) to 9.3 min (80 atoms, 6 k-points) on 16 vCPUs, summing to 15 min.", "Together these used 17 vCPU-hours.", "These runs were for 4 cuts of its faces together."]}}